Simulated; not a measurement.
{"formula": "CrPa4O10", "space_group": "P-1", "property": "electric field gradients and quadrupole couplings", "method": {"name": "r²SCAN", "program": "dft", "known_error": "In our tests on 74 crystals, none a known magnet or with a U, 83 quadrupole couplings lay typically 10% from the measured ones, but small ones can be far off, and in four salts with nearly degenerate d orbitals Fe's Mössbauer splittings were mostly 1.6 to 3 times too large."}, "notes": ["The gradients are for atoms at rest. Vzz is the tensor's principal value of largest size. A coupling is the size of eQVzz/h, for the isotope's tabulated quadrupole moment Q (Stone, IAEA, INDC(NDS)-0833, 2021). A site's number counts its element's sites in the structure's order.", "Spin–orbit coupling is left out, which can move the gradients at and beside Pa. In our tests it moved some heavy elements' by next to nothing, and Bi's in Bi₂Se₃ by over half.", "The gradients are those of the magnetic state, whose order, uneven filling of the orbitals or slight distortion can give a site a gradient or an asymmetry that the structure's symmetry forbids. Where it makes a site's atoms differ, the largest is given. An NQR line leaves out the hyperfine field of that order, which would split it.", "The remaining notes are on the crystal's structure and ground state.", "Few compounds of Pa have been made, so a missing competing phase is likelier than usual.", "A partly filled 5f shell has several states in r²SCAN, and a calculation can end in one that is up to 0.1 eV per atom above the lowest, with another gap and another ranking of the magnetic orders. An order of the 5f electrons can distort a crystal far more here than it really does: in our tests it strained a cubic one by 3.5%.", "Without a U, r²SCAN can turn an insulating oxide or halide with moments into a metal.", "r²SCAN can give a metal moments that are too large, or that the real one lacks, and can choose the wrong order."], "caution": "Some of these results are doubtful; see the notes after them.", "structure": {"cell": {"a": 5.394, "b": 6.486, "c": 6.56, "alpha": 81.84, "beta": 66.62, "gamma": 68.4}, "sites": [["Cr", "1a", 0, 0, 0], ["Pa", "2i", 0.1954, 0.3967, 0.1923], ["Pa", "2i", 0.3971, 0.8056, 0.4], ["O", "2i", 0.0328, 0.084, 0.2933], ["O", "2i", 0.1288, 0.2897, 0.8998], ["O", "2i", 0.2427, 0.5069, 0.5093], ["O", "2i", 0.3884, 0.6785, 0.109], ["O", "2i", 0.4981, 0.1167, 0.3185]], "relaxed_in": "r²SCAN", "starting_structure": "a calculated one from the Alexandria database"}, "values": {"sites": {"Cr": {"Vzz_1e21_V_per_m2": -5.54, "asymmetry": 0.69, "isotope": "53Cr", "quadrupole_coupling_size_MHz": 20.1, "highest_NQR_line_MHz": 10.8}, "Pa1": {"Vzz_1e21_V_per_m2": null}, "Pa2": {"Vzz_1e21_V_per_m2": null}, "O1": {"Vzz_1e21_V_per_m2": 0.92, "asymmetry": 0.4, "Vzz_axis": "towards a neighbouring Cr", "isotope": "17O", "quadrupole_coupling_size_MHz": 0.57, "highest_NQR_line_MHz": 0.166}, "O2": {"Vzz_1e21_V_per_m2": -1.2, "asymmetry": 0.9, "Vzz_axis": "at 84° to its shortest bond (to Cr)", "isotope": "17O", "quadrupole_coupling_size_MHz": 0.743, "highest_NQR_line_MHz": 0.2}, "O3": {"Vzz_1e21_V_per_m2": 0.78, "asymmetry": 0.79, "Vzz_axis": "at 89° to its shortest bond (to Pa)", "isotope": "17O", "quadrupole_coupling_size_MHz": 0.484, "highest_NQR_line_MHz": 0.132}, "O4": {"Vzz_1e21_V_per_m2": 0.64, "asymmetry": 0.65, "Vzz_axis": "at 89° to its shortest bond (to Pa)", "isotope": "17O", "quadrupole_coupling_size_MHz": 0.394, "highest_NQR_line_MHz": 0.111}, "O5": {"Vzz_1e21_V_per_m2": 0.64, "asymmetry": 0.68, "Vzz_axis": "at 72° to its shortest bond (to Pa)", "isotope": "17O", "quadrupole_coupling_size_MHz": 0.398, "highest_NQR_line_MHz": 0.111}}}, "ground_state": {"method": "r²SCAN", "program": "dft", "energy_above_hull_meV_per_atom": 34, "magnetic_order": "ferromagnetic", "kind_of_order_is_decided_in_this_method": false}, "notes_on_the_results": {"notes": ["In 10²¹ V/m², Vzz comes out as −10.0 (asymmetry 0.54) at Pa1 and −26.3 (asymmetry 0.97) at Pa2. That isn't given as a value, since the f shell may be partly filled, and this calculation can't be relied on for which of its orbitals are filled.", "By Löwdin's projections, O1's p orbital along the axis of Vzz holds 1.63 electrons, and the two across it 1.62 each on average; O2's p orbital along the axis of Vzz holds 1.62 electrons, and the two across it 1.62 each on average; O3's p orbital along the axis of Vzz holds 1.60 electrons, and the two across it 1.60 each on average. These counts move charge from anions to cations, so they compare only between sites with like neighbours, and to about 0.03 electron. In our tests an imbalance of under 0.2 electron followed the gradient poorly.", "At Cr, a coarser mesh of k-points may change the gradient by up to a quarter, or by 0.04 × 10²¹ V/m² where it is small.", "Where the asymmetry is near 1, Vzz's sign and axis say little.", "The remaining notes are on the crystal's structure and ground state.", "The crystal's relaxation began in space group I4/m with 15 atoms in the primitive cell, and didn't keep that symmetry.", "The ground state's moments on protactinium are the spins alone, without the orbital moments that spin–orbit coupling brings. The real moments on protactinium, and their order, may be quite different, or they may vanish.", "The ground state's Fermi level lies about 0.4 eV above a gap of about 0.5 eV, with 2 electrons between them for every 15 atoms. r²SCAN puts the filled 5f levels of protactinium too high and the empty ones too low, which can close a gap, and then makes its magnetic order unreliable.", "Spin–orbit coupling takes the ground state's density of states at the Fermi level from 0.34 to 0.64 per eV per atom. So large a change may come from a sharp peak, and is then unreliable."]}, "run_times": {"this_property": ["r²SCAN single point with electric field gradients, 2 runs (30 atoms, spin-polarised): 2.0 min (144 k-points) and 11 min (300 k-points) on 16 vCPUs.", "r²SCAN single point (30 atoms, 324 k-points, spin-polarised): 11 min on 16 vCPUs (Intel Xeon).", "Together these used 6.6 vCPU-hours."]}}